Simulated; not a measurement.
{"formula": "BaAgTeF", "space_group": "P4/nmm", "property": "point defect", "of": {"defect": "interstitial F"}, "method": {"name": "r²SCAN+rVV10 supercell at one k-point, searched from several starting structures in PBEsol, corrected for its size, and set against HSE06's band edges", "program": "VASP 6.6.1, with our DFT code for the band edges and the permittivity, and pydefect 0.10.1 for the correction"}, "notes": ["Charges from +1 to −1 were calculated, in a supercell of 48 atoms whose images lie 10.1 Å apart. There, at one mean-value k-point, away from Γ, VASP relaxed ten defect structures with PBEsol, and then, with r²SCAN+rVV10, the best at each charge that the defect held. A relaxation stops, often at its first step in the second functional, once it is predicted to gain under 4 meV more in the first or 8 meV in the second, and that gain is counted. One that runs out of steps may have up to 50 meV left. The size correction (after Kumagai and Oba) uses a static permittivity of 12.3 to 13.2 by axis.", "F₂ is taken as no richer than at 1000 K and 1 bar, and all else is at 0 K.", "The remaining notes are on the crystal's structure and ground state.", "r²SCAN+rVV10 puts Cu's and Ag's filled d levels too high, so such a compound's gap is typically 0.6 to 1.1 eV too narrow, and can close.", "With spin–orbit coupling a gap in r²SCAN+rVV10 is usually too narrow, so it needn't be nearer the real one than the gap without."], "caution": "Some of these results are doubtful; see the notes after them.", "values": {"host_band_gap_eV": 2.52, "stable_charges": null, "transition_levels": [{"charges": "0/-1", "above_valence_band_eV": null, "below_conduction_band_eV": null}], "formation_energy_with_fermi_level_at_valence_band_top_eV": {"+1": 1.99, "0": null, "-1": null}, "formation_energy_with_fermi_level_in_mid_gap_eV": null, "growth_for_these_energies": {"favours_the_defect": "most", "chemical_potentials_from_elements_at_0_K_eV": {"F": -3.94}, "in_equilibrium_with": ["elemental Te", "solid BaF₂ from the Materials Project", "solid Ag₂Te from the Materials Project"]}, "opposite_growth": {"chemical_potentials_from_elements_at_0_K_eV": {"F": -4.62}, "in_equilibrium_with": ["elemental Ag", "solid BaTe from the Materials Project"], "adds_to_formation_energy_eV": 0.69}, "unpaired_electrons": {"0": 1, "-1": 0}}, "structure": {"origin_choice": 2, "cell": {"a": 4.529, "c": 9.544}, "sites": [["Ag", "2a", 0.75, 0.25, 0], ["Ba", "2c", 0.25, 0.25, 0.3538], ["Te", "2c", 0.25, 0.25, 0.8129], ["F", "2b", 0.75, 0.25, 0.5]], "relaxed_in": "r²SCAN+rVV10", "starting_structure": "a calculated one from the Materials Project"}, "ground_state": {"method": "r²SCAN+rVV10", "program": "our DFT code", "energy_above_hull_meV_per_atom": 0, "magnetic_order": "none"}, "notes_on_the_results": {"notes": ["Aligned by the mean electrostatic potential, HSE06's valence-band top lies 0.31 eV below r²SCAN+rVV10's, and its conduction-band bottom 0.16 eV above r²SCAN+rVV10's, whose gap is 2.05 eV with the supercell's settings. These values leave out spin–orbit coupling, which narrows the ground state's gap by 0.20 eV. Unless it is said below, a deep level stays put while those edges move, so its depth changes by that edge's shift.", "It isn't clear whether one of its orbitals shifts with a band edge from r²SCAN to HSE06, which leaves its acceptor level (between 0.85 and 1.16 eV above the valence-band top) unsettled.", "At a charge of −1, it has 2 Ba at 2.43 Å, 1 Ag at 2.50 Å, 1 F at 2.60 Å and 2 Te at 2.83 Å. At a charge of 0, with one unpaired electron and 48% of the atoms' spin on one Te, it has 3 F at 2.46 to 2.76 Å, 3 Ba at 2.62 to 2.71 Å and 1 Te at 2.62 Å, and one Te atom has moved 0.8 Å away from it.", "From its element at 0 K, whatever else that would form, it costs 3.94 eV less.", "The following capture's numbers are only for information, and aren't settled, since the energy of one of its two charges isn't. At a charge of 0 the defect can capture an electron from the conduction-band bottom, which frees 1.36 eV. Its luminescence isn't settled, since with the atoms held the charge of −1 came out below its relaxed state, so these numbers are only for information. The relaxation is −0.36 eV within the cell, and −0.21 eV with the correction for its size, which would put the emission's peak at 1.58 eV.", "At a charge of −1 the search missed a lower structure, that of the next charge, so its energy and levels aren't settled. That charge may be the lowest in mid-gap, so the energy there isn't settled.", "These numbers aren't settled, and are only for information. The charges that came out stable are 0 and −1. With the Fermi level at the valence-band top, the formation energy came out at 1.37 eV at a charge of 0 and 2.53 eV at −1. Counted from the valence-band top, the runs put the level (0/−1) at 1.16 eV. In mid-gap the formation energy came out at 1.27 eV.", "At a charge of +1, where it isn't stable, the last carriers may be the band's own, which only so small a cell holds near the defect. Each charge's spin was chosen at a k-point that splits degenerate levels, and in PBEsol unless another came close there, so a higher one may be the true one. Only its likeliest places were calculated, so a lower one may have been missed. Only the nearest neighbours are listed, so longer bonds may be left out. HSE06 often makes so wide a gap too narrow, by a few tenths of an eV or, in the widest, by over 2 eV, so levels may lie further from one edge or both than is given, and one just inside the true gap may be missed. The edges' error also passes into the formation energies of charged states, and of those with a shallow or localised carrier."], "on_the_method": {"known_error": "This sort of defect wasn't checked systematically, but donors' levels deeper than 0.1 eV were 0.4 eV from measured ones on average, and anion vacancies' 0.6 eV; formation energies were 0.5 eV off for Schottky and Frenkel pairs, nearly all in halides, and a like calculation of neutral oxygen vacancies was 0.8 eV off."}}, "run_times": {"this_property": ["Our DFT code, r²SCAN single point, 2 runs (8 atoms): 11 s (75 k-points) and 11 s (192 k-points) on 4 vCPUs (AMD EPYC).", "Our DFT code, r²SCAN single point with band energies, 2 runs (8 atoms, 75 k-points): 9 s (bands at 3 k-points) and 17 s (bands at 58 k-points) on 4 vCPUs (AMD EPYC).", "Our DFT code, HSE06 single point with band energies (8 atoms, 75 k-points, bands at 2 k-points): 44 s on 16 vCPUs (AMD EPYC).", "Our DFT code, r²SCAN single point with band energies (8 atoms, 147 k-points, bands at 4 k-points): 9 s on 4 vCPUs (AMD EPYC).", "Our DFT code, r²SCAN DFPT Γ-point phonons, permittivity and Born charges with their ground state (8 atoms, 72 k-points, further k-points of its own for the field's response): 36 s on 16 vCPUs (AMD EPYC).", "pydefect, finite-size charge corrections, 16 runs: 2 to 3 s each on 4 vCPUs, summing to 40 s.", "Its runs, timed or not, include those on the perfect crystal, and any on an element, but not those behind its hull of competing phases."]}}